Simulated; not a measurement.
{"property": "capture of carriers at a defect's level", "host": "hexagonal La₂O₃", "formula": "La2O3", "space_group": "P-3m1", "defect": "Fe on a site of La", "symbol": "Fe_La", "level": "(-1/-2)", "series": ["Capture at the levels of Fe_La in hexagonal La₂O₃", "Capture at the (-1/-2) level of Fe_La in hexagonal La₂O₃, alone and with a neighbouring defect", "Capture at the (-1/-2) level of defects on a site of La in hexagonal La₂O₃", "Capture at the (-1/-2) level of Fe on a cation's site, in several hosts"], "method": "Every value is calculated by DFT, and not measured, in our plane-wave PAW DFT code. Each is under its method's name: the screened hybrid HSE06; DD-r²SCAN, which is r²SCAN with a share of 1/ε∞ = 0.225 of unscreened exact exchange; the middle-range hybrid HISS; or plain r²SCAN, whose gap is too narrow. The cell has 120 sites, on r²SCAN's lattice, with one mean-value k-point and smooth cutoffs centred on 510 eV (HSE06 and HISS) and 540 eV (DD-r²SCAN and r²SCAN). Each charge's start came from a search of many sites, shapes and spins in r²SCAN and HSE06. HSE06 relaxed those starts. To find two states that a downhill path joins, one charge's structure is then given the other charge and relaxed. Each method relaxed both states at those spins, and followed each along the line through the minima, with closed shells kept unpolarised. Lower electronic states were searched for at both minima's structures, and not at the other points. The points take a looser SCF tolerance than the default, which moved a test's energy by under 0.2 meV. Where the carrier leaves its orbital on the defect, the difference of the two curves is extended as a straight line. Levels have Kumagai and Oba's correction (Phys. Rev. B 89, 195205), and count from that method's own band edges. The ions beyond the cell are added, as a second vibration that a point charge displaces, to the relaxation energies, Huang–Rhys factors, light, barriers and cross-sections. Cross-sections follow Alkauskas, Yan and Van de Walle (Phys. Rev. B 90, 075202), on each method's anharmonic curves. All take HSE06's electron–phonon coupling with the bands within 26 meV of the edge, uncorrected for the cell's charge, and a point charge's Sommerfeld factor at HSE06's harmonic mean mass. That analysis is by our own code. There is no spin–orbit coupling, dispersion term, vibrational entropy or narrowing of the gap by vibrations.", "lab_check": {"result": "This kind missed most of the marks that were set before it was compared with measurements. Only its levels passed. The figures are HSE06's, mostly for Si, Ge and GaN, and no gate oxide or silicon nitride was checked.", "levels": "Passed in HSE06 and DD-r²SCAN, and missed in the other two. 55 of 57 were found, and missed by 0.13 eV on average (10% of the gap), and by up to 0.67. DD-r²SCAN's missed by 0.13, HISS's by 0.18 and r²SCAN's by 0.28. Differences within a host missed by 0.14 eV, which is 90% of their mean size, though those over 0.2 eV had the right sign in 93% of pairs. The only three in oxides (Ga₂O₃ and ZnO) were all about 0.4 eV too shallow (34 to 71% of their depth). HSE06's gaps of GaN and AlN are 8% too narrow, and the other hybrids' 5 to 16% too wide. Oxides' gaps may be further off.", "relaxation_energies": "Missed. 20 were too large by 0.17 eV on average (53% of the measured mean), as an offset and not a factor, and the other hybrids' were larger still. In GaN about 0.07 eV of that comes from how the measured ones are defined. Changes within a host were good to 28%, and those over 0.1 eV had the right sign in 96% of pairs. Ten phonon energies were 37% too low, largely as they leave out the ions beyond the cell.", "light": "Missed. All 16 energies were too low, by 0.45 eV on average (17%; DD-r²SCAN's missed by 12% and HISS's by 11%) and by up to 1.3 in ZnO, though changes over 0.2 eV within a host all had the right sign. Ten widths in GaN were within 11% on average, but their order was unreliable.", "cross_sections": "Missed badly. 30 of 44 got a value. The 16 that release under three times their relaxation energy were off by a median factor of 10, and by up to 10⁵. The other 14 were off by a median factor of about 6,000, and by up to 10¹⁰ or more, nearly all too low, as were all 7 at attractive centres.", "barriers": "Missed. The cross-sections' own had a value for only 11, which missed by 0.02 eV on average, or as much as their size. Of the 16 classical barriers on the curves, 8 were under 0.1 eV, and the rest were 0.12 to 2.3 eV. So a high barrier or a small cross-section here doesn't show that the real capture is slow."}, "known_error": "A random sample, of 69 levels of 25 defects, was repeated in HSE06 in a cell about twice as large, at one k-point. In gaps over 2 eV the levels moved by 0.3% of the gap on average, the relaxation energies by 1.5% of their mean and the barriers by 5% of theirs. In narrower gaps those were 1.3%, 7% and 27%, the last mostly in a few cases. Cross-sections typically moved under twofold, but at worst by over 10⁵ (in Ge). By the later, fuller set of those repeats, about one in nine distances between the minima, and one in seven Huang–Rhys factors, moved by 10% or more. Searching 26 crossings in all coordinates changed their barriers by about 20% of their mean, and lowered 5 by over 0.1 eV. In a small cell, VASP's HSE06 repeated 172 sums of the two relaxation energies to 0.3% of their mean in the wider gaps, and to 0.5% in the narrower. In one more it ended in another electronic state, and was 55% higher. A barrier that rests on an extended curve is rough. Searching 47 defects again, with three times the random moves, found a state that was over 0.1 eV lower at 5 of their 154 stable charges (3%), all in oxides.", "definitions": "Q is the mass-weighted distance along the straight line from the higher charge's minimum (x = 0) to the lower's (x = 1). A charge's relaxation energy is its energy at the other's structure above its own minimum. Its phonon energy is from the cell's curvature along Q about that minimum, and its Huang–Rhys factor counts the phonons in its relaxation. A barrier on the curves is the least classical energy at which the two states meet, with the carrier at its band's edge. Tunnelling or a crossing off the line can make a real activation energy far lower, and a repulsive centre's field adds to it. Marcus's is (released − λ)²/4λ, for the mean relaxation energy λ, where the two are within twofold. A capture is inverted if it releases more than the final charge's relaxation energy. Light's energies are vertical ones, between the level and that band's edge. They're given where they lie in the gap and both charges keep the carrier on the defect, and don't show that it glows. A width is at half height, for a Gaussian. It takes one vibration along the line for all those in the cell, and so is narrower than they would give wherever soft and stiff ones both take part. A cross-section is for direct capture by many phonons alone, into one final structure, and is the coefficient over √(3kT/m), with the density-of-states mass. It leaves out capture through excited or hydrogen-like states, other vibrations, Auger capture and light, so a real one can be far larger. The carrier is taken to be in its band, though many oxides trap holes by themselves. A host's atom between the sites, with an empty site beside it, has sometimes just swung aside by about 1 Å, with its bonds whole. A small v is a vacancy.", "notes_with_values_in_HSE06_unless_they_name_another_method": ["In this host HSE06 traps a hole with no defect, about 0.29 eV from its band's edge. So a defect binds one only by as much as its level is deeper than that.", "Some of these results are doubtful; see the notes after them."], "band_gap_eV": {"HSE06": 5.24, "DD-r²SCAN": 6.03, "HISS": 5.89, "r²SCAN": 4.23}, "level_above_valence_band_eV": {"HSE06": 4.41, "DD-r²SCAN": 5.05, "HISS": 5.15, "r²SCAN": 3.56}, "distance_between_the_minima_u½Å": {"HSE06": 8.2, "DD-r²SCAN": 8.03, "HISS": 7.93, "r²SCAN": 8.06}, "longest_move_of_an_atom_Å": {"HSE06": 0.93, "DD-r²SCAN": 0.92, "HISS": 0.91, "r²SCAN": 0.93}, "part_of_each_relaxation_energy_from_ions_beyond_the_cell_eV": 0.31, "states": [{"charge": -1, "net_spin_μB": 4, "structure_in_HSE06": "One O lies between the sites, with 4 La at 2.33 to 2.59 Å and 3 O at 2.89 Å. One Fe lies 0.43 Å from a 7-fold site of La, with 3 O at 1.95 Å. A 4-fold site of O is empty, 1.04 Å from the O and 2.02 Å from the Fe. Those two atoms are 3.06 Å apart.", "relaxation_energy_eV": {"HSE06": 1.69, "DD-r²SCAN": 1.81, "HISS": 1.8, "r²SCAN": 1.61}, "phonon_energy_meV": {"HSE06": 38, "DD-r²SCAN": 39, "HISS": 38, "r²SCAN": 39}, "Huang_Rhys_factor": {"HSE06": 41.0, "DD-r²SCAN": 44.0, "HISS": 44.0, "r²SCAN": 38.0}}, {"charge": -2, "net_spin_μB": 3, "structure_in_HSE06": "One O lies between the sites, with 4 La at 2.34 to 2.57 Å and 3 O at 2.90 to 2.91 Å. One Fe lies between the sites, with 2 O at 1.85 to 1.86 Å and 2 La at 3.20 to 3.22 Å. A 7-fold site of La is empty, 3.47 Å from the O and 1.03 Å from the Fe. A 4-fold site of O is empty, 1.03 Å from the O and 2.21 Å from the Fe. The two empty sites are 2.45 Å apart. Those two atoms are 3.18 Å apart.", "relaxation_is_a_rough_one_from_an_extended_curve_in": "HSE06, DD-r²SCAN and r²SCAN", "relaxation_energy_eV": {"HSE06": 1.51, "DD-r²SCAN": 1.53, "HISS": 1.48, "r²SCAN": 1.23}, "phonon_energy_meV": {"HSE06": 19, "DD-r²SCAN": 19, "HISS": 19, "r²SCAN": 19}, "Huang_Rhys_factor": {"HSE06": 69.0, "DD-r²SCAN": 68.0, "HISS": 66.0, "r²SCAN": 54.0}}], "electron_capture": {"reaction": "Fe_La(-1) + e⁻ → Fe_La(-2)", "centre": "repulsive", "energy_released_eV": {"HSE06": 0.83, "DD-r²SCAN": 0.98, "HISS": 0.75, "r²SCAN": 0.67}, "barrier_rests_on_an_extended_curve_in": "HSE06, DD-r²SCAN, HISS and r²SCAN", "Marcus's_barrier_eV": {"HSE06": 0.09, "DD-r²SCAN": 0.07, "HISS": 0.12, "r²SCAN": 0.1}, "absorbed_light_that_frees_the_carrier_eV": {"HSE06": 2.52, "DD-r²SCAN": 2.79, "HISS": 2.54, "r²SCAN": 2.28}, "direct_multiphonon_cross_section_at_300_K_cm²": {"HSE06": 6.1e-18, "DD-r²SCAN": 6.9e-17, "HISS": 7e-19, "r²SCAN": 1.7e-17}, "its_range_among_the_hybrids_in_decades": 2.0, "in_HSE06": {"coupling_eV_per_u½Å": 0.023, "coupling_taken_at": "Fe_La(-2)", "Sommerfeld_factor_at_300_K": 0.052, "coefficient_at_300_K_cm³_per_s": 7e-11, "cross_section_cm²": {"150 K": 2e-20, "450 K": 6.1e-17}, "its_activation_energy_near_300_K_eV": 0.17}}, "hole_capture": {"reaction": "Fe_La(-2) + h⁺ → Fe_La(-1)", "centre": "attractive", "energy_released_eV": {"HSE06": 4.41, "DD-r²SCAN": 5.05, "HISS": 5.15, "r²SCAN": 3.56}, "barrier_rests_on_an_extended_curve_in": "DD-r²SCAN and r²SCAN", "barrier_on_the_curves_eV": {"HSE06": "not found, as too few points count", "DD-r²SCAN": "over 2.5", "HISS": "not found, as the level stops moving"}, "Marcus's_barrier_eV": {"HSE06": 1.23, "DD-r²SCAN": 1.72, "HISS": 1.88, "r²SCAN": 0.8}, "emitted_light_eV": {"HSE06": 2.71, "DD-r²SCAN": 3.25, "HISS": 3.35, "r²SCAN": 1.95}, "its_width_at_0_K_eV": {"HSE06": 0.37, "DD-r²SCAN": 0.37, "HISS": 0.38, "r²SCAN": 0.36}, "doubts_on_the_cross_section": "The coupling along the line is very weak, as it is where symmetry forbids it, so other vibrations, or a band just past the edge, may carry the capture. An attractive centre often captures much faster through its hydrogen-like states.", "direct_multiphonon_cross_section_at_300_K_cm²": {"DD-r²SCAN": "under 1e-24", "r²SCAN": "under 1e-24"}, "in_HSE06": {"coupling_eV_per_u½Å": 0.0016, "coupling_taken_at": "Fe_La(-2)", "Sommerfeld_factor_at_300_K": 17.0}}, "agreement_between_methods": {"the_level_lies": {"in the gap's upper half": "HSE06, DD-r²SCAN, HISS and r²SCAN"}, "the_lower_barrier_on_the_curves_is": {"the electron's": "DD-r²SCAN and r²SCAN"}, "the_electron's_capture_is": {"not inverted": "HSE06, DD-r²SCAN, HISS and r²SCAN"}, "the_hole's_capture_is": {"inverted": "HSE06, DD-r²SCAN, HISS and r²SCAN"}, "range_of_λ_among_the_hybrids_as_percent_of_its_mean": 4}, "atoms_in_HSE06": {"orbital_that_takes_the_carrier": "By Löwdin's projections at x = 0.5 and one k-point, which can make like atoms differ, it has 68% on Fe1 (mostly d), and 2% on the half of the atoms that is furthest from the defect.", "bonds_and_near_distances_that_change_most_Å_from_-1_to_-2": ["O3–Fe1 1.952 → 3.340", "La8–Fe1 3.878 → 3.216", "La6–Fe1 3.857 → 3.196", "O3–La7 2.497 → 2.295", "O3–La5 2.488 → 2.288", "La2–O3 2.479 → 2.316"], "columns": "atom | place at x = 0, in Å from the defect's middle | move to x = 1, in Å | moments at x = 0 and 1, in μB | Bader charges likewise", "nearest_atoms": ["Fe1 | 0.00 0.00 1.69 | 0.80 -0.46 -0.01 | 3.62 3.03 | 1.33 0.77", "O1 | 0.00 0.01 -1.37 | -0.06 0.04 0.02 | 0.00 0.00 | -1.41 -1.42", "O2 | 0.00 -1.93 1.40 | 0.00 -0.19 0.07 | 0.10 0.06 | -1.41 -1.39", "O3 | -1.67 0.97 1.41 | -0.40 0.24 -0.08 | 0.10 0.00 | -1.41 -1.38", "O4 | 1.67 0.97 1.41 | 0.17 0.09 0.08 | 0.10 0.06 | -1.41 -1.39", "La1 | 2.00 1.15 -1.04 | 0.00 -0.05 0.06 | 0.01 -0.04 | 2.12 2.10", "La2 | -2.00 1.15 -1.04 | -0.06 0.04 0.06 | 0.01 0.00 | 2.12 2.11", "La3 | 0.00 -2.30 -1.05 | 0.04 0.03 0.06 | 0.01 -0.04 | 2.13 2.10", "La4 | 0.00 0.03 -3.95 | -0.04 0.01 0.04 | 0.00 0.00 | 2.13 2.14", "O5 | 2.27 -1.30 -2.58 | -0.03 0.01 0.06 | 0.00 0.00 | -1.45 -1.46", "O6 | -2.27 -1.30 -2.58 | 0.00 -0.01 -0.05 | 0.00 0.00 | -1.45 -1.45", "O7 | 0.00 2.61 -2.62 | -0.01 0.02 -0.04 | 0.00 0.00 | -1.45 -1.45", "O8 | -2.22 -1.29 3.72 | -0.03 0.01 0.02 | 0.00 0.00 | -1.45 -1.45", "O9 | 2.22 -1.29 3.72 | -0.06 0.03 0.01 | 0.00 0.02 | -1.45 -1.46", "La5 | -3.83 -0.03 2.12 | -0.01 0.01 -0.04 | 0.01 0.00 | 2.14 2.12", "La6 | 3.83 -0.03 2.12 | 0.11 -0.03 0.01 | 0.01 -0.03 | 2.14 2.11", "La7 | -1.89 3.35 2.12 | -0.02 0.02 -0.03 | 0.01 0.00 | 2.14 2.12", "La8 | 1.94 -3.33 2.12 | 0.06 -0.08 0.01 | 0.01 -0.02 | 2.14 2.11"]}, "curves_in_HSE06": {"columns": "x | Q in u½Å | the cell's energy in eV above its own minimum, of Fe_La(-1) | of Fe_La(-2). Brackets mark a point that the curve leaves out, as one charge's electrons are changing their state there or before it, and a dash one that wasn't obtained.", "points": ["-0.34 | -2.78 | 2.677 | (3.525)", "-0.28 | -2.25 | 1.460 | (2.357)", "-0.20 | -1.64 | 0.625 | (1.552)", "-0.16 | -1.28 | 0.339 | (1.275)", "0.00 | 0.00 | 0.000 | (0.934)", "0.12 | 1.02 | 0.105 | (0.913)", "0.25 | 2.05 | 0.313 | (0.786)", "0.38 | 3.07 | 0.528 | (0.665)", "0.50 | 4.10 | 0.715 | 0.517", "0.62 | 5.12 | 0.878 | 0.327", "0.75 | 6.15 | 1.032 | 0.158", "0.88 | 7.17 | 1.195 | 0.042", "1.00 | 8.20 | 1.383 | 0.000", "1.23 | 10.10 | 1.857 | 0.165", "1.44 | 11.79 | (2.465) | 0.614", "1.65 | 13.55 | – | 1.397", "1.89 | 15.47 | – | 2.532"]}, "host_crystal": {"primitive_cell_Å": ["3.9352 0.0000 0.0000", "-1.9676 3.4080 0.0000", "0.0000 0.0000 6.1270"], "supercell_matrix": [[2, 4, 0], [2, -2, 0], [-1, -2, -2]], "nearest_image_Å": 13.6, "means_over_directions_in_r²SCAN": {"optical_permittivity": 4.45, "static_permittivity": 26.2, "mean_longitudinal_optical_phonon_meV": 64}, "masses_of_one_band_and_valley_in_HSE06": {"electron": {"density_of_states": 1.0, "harmonic_mean": 1.0}, "hole": {"density_of_states": 2.3, "harmonic_mean": 1.9}}}, "notes_on_the_results": {"notes_with_values_in_HSE06_unless_they_name_another_method": ["In Fe_La(-2), Fe has left its site.", "At the other charge's structure Fe_La(-2) has a lower electronic state than the one whose values are given: by 0.26 eV in HISS (net spin 3 μB).", "When the lowest Fe_La(-2) was given a hole, it relaxed to a state 0.29 eV above the lowest Fe_La(-1).", "In HSE06 and HISS the carrier changes its orbital on the defect between the minima. The curves keep to one orbital, so barriers beyond that change are less sure.", "In HSE06, DD-r²SCAN, HISS and r²SCAN a second electron changes its orbital between the two states, so a real capture probably passes through an excited state.", "In HSE06, DD-r²SCAN, HISS and r²SCAN an atom moves by over 0.6 Å, so one straight vibration describes the change only roughly.", "In HISS the level stops moving along the line before it reaches the valence band. An excited state, which an extended curve may follow, or other motions could still take it there, so this doesn't show that holes are captured slowly."]}, "run_times": ["HSE06 relaxation and search for lower electronic states in our DFT code, 4 runs (120 atoms): 40 to 60 s each on one H100.", "HSE06 in our DFT code: both charges' relaxations, the points of both curves, and the searches for lower electronic states (120 atoms): 485 s on one H100.", "HSE06 relaxation of the perfect supercell, and band edges in the primitive cell, in our DFT code (120 atoms): 19 s on one H200.", "HSE06 electron–phonon couplings with the band edges in our DFT code (120 atoms): 152 s on one H100.", "DD-r²SCAN in our DFT code: both charges' relaxations, the points of both curves, and the searches for lower electronic states (120 atoms): 534 s on one H100.", "DD-r²SCAN relaxation of the perfect supercell, and band edges in the primitive cell, in our DFT code (120 atoms): 19 s on one H200.", "HISS in our DFT code: both charges' relaxations, the points of both curves, and the searches for lower electronic states (120 atoms): 535 s on one H100.", "HISS relaxation of the perfect supercell, and band edges in the primitive cell, in our DFT code (120 atoms): 31 s on one H200.", "r²SCAN in our DFT code: both charges' relaxations, the points of both curves, and the searches for lower electronic states (120 atoms): 2,361 s on 32 vCPUs (AMD EPYC 9755).", "r²SCAN relaxation of the perfect supercell, and band edges in the primitive cell, in our DFT code (120 atoms): 18 s on 32 vCPUs (AMD EPYC)."]}